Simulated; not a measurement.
{"what": "The passage of one Ca atom through monolayer 1T-TiS₂ with one S vacancy in the upper face.", "series": ["Metals through monolayer 1T-TiS₂ with one S vacancy in the upper face (the metal changes)", "Ca through openings in monolayer 1T-TiS₂ (the opening changes)", "Ca through sheets with one chalcogen vacancy in the upper face (the sheet changes)"], "method": "Plane-wave PAW DFT in our DFT code, with a smooth cutoff about 360 eV, Gaussian smearing of 0.05 eV, a dipole correction and a search for lower electronic states at each minimum and top. Structures, and every value that names no other method, are from r²SCAN+rVV10 on a shifted 2×2 k-mesh, at its own lattice constant. The values of HSE06+rVV10, rev-vdW-DF2, RPBE are single points at those structures, and not their own minima or saddles. HSE06's rVV10 has our DFT code's own fitted damping. RPBE has no dispersion. Each value under energies includes the change that r²SCAN+rVV10 gave on a shifted 4×4 k-mesh. The periodic cell is neutral, with one guest, and the sheet free-standing, with no substrate, metal film or field. Energies are static, with no zero-point or thermal terms, and with collinear spin and no spin–orbit coupling.", "search": "The learned potential PET-MAD-S 1.6 proposed the structures: it dropped the atom on up to ten spots of each face (or of one, where they're alike) and put it at 16 random places in the sheet, all within 2.6 Å of the defect's middle, and relaxed 15 ways through, of which 2 had their minima relaxed in DFT. The minima and tops given here were then relaxed in r²SCAN+rVV10, with every atom free and the cell fixed, the tops by a climbing elastic band. The atom was also dropped into the widest channel in r²SCAN+rVV10 itself. The path is the lowest over all those hops, which may be joined through copies by symmetry. Hops that looked far lower than the highest weren't climbed. No path was tried on which the atom stays behind in place of one of the sheet's, so a lower route may exist.", "lab_check": "The barriers are unchecked, as we found no measured one for a metal's passage through a known opening. Against related measurements, mostly on supported sheets or bulk crystals, r²SCAN+rVV10 missed two of our marks. Taking a top under the free atom's energy plus 0.3 eV as passable, it gave 4 of 5 reported outcomes (3 of them inferred with DFT's help), but not the only one that was blocked, Au at bilayer silica. For K on graphene it gave a binding 46% (0.46 eV) stronger, and a height just over 7% lower, than those on graphite, against marks of 25% and 7%. It met our marks on 6 bond lengths in graphene's holes (1.2% off on average; 4 are EXAFS fits of N-doped carbon powders) and on adatoms' sites and magnetism (5 of 6 right, but not Co's site).", "known_errors": "The search can miss a lower path or minimum. A second one, with other random starts and twice the effort, moved 5 of 58 random cases' barriers by over 0.1 eV: one down by 0.4 eV (53%), and four up by 8 to 14%. Another learned potential led DFT to a barrier over 0.1 eV lower in 2 of 27 (by 4 to 5%), and to such a deeper minimum in 1 of 28 (by 7% of its binding). Cells about twice as large moved 10 barriers by 0.05 eV on average (1.5% of their mean, but 45% of the smallest), and their binding energies by up to 7%, though the cases that depend most on the k-mesh weren't among them. In 4 cases VASP, on the same structures, differed by up to 0.02 eV in the barrier (at most 8%) and up to 0.13 eV in the binding energy (29% of that one).", "definitions": "A minimum counts if the guest has pulled none of the sheet's atoms from its place and lies within 3.4 Å of the defect's axis, or else only where no other was found. A landing is the lowest such one that an atom dropped from that side relaxed into, which can lie within the sheet, or at which the proposed paths stopped at over 1.9 Å from the middle on that side, if the way from there has the same top. A barrier is the path's top over that landing, so it leaves out the energy to get away again afterwards. The binding energy is the free atom's and the empty sheet's, less that of the deepest minimum that counts, which needn't lie on the path. A height is over the sheet's middle plane, as that lies about the atom. The solid metal is fcc Ca.", "empty_sheet": {"cell": "Ti16S31", "unstrained_lattice_constant_A": 3.411, "faces_are_alike": false, "widest_straight_channel_radius_to_the_nuclei_A": 1.9, "cell_moment_muB": {"r²SCAN+rVV10": 1.98, "HSE06+rVV10": 2.0, "rev-vdW-DF2": 1.12, "RPBE": 1.4}, "work_function_of_the_upper_face_eV": 5.68, "about": "This is the lowest form that was found from starts near the plain cut. One whose atoms have hopped to other sites could be lower.", "largest_move_as_the_opening_relaxed_A": 0.4}, "free_atom_moment_muB": {"r²SCAN+rVV10": 0.0, "HSE06+rVV10": 0.0, "rev-vdW-DF2": 0.0, "RPBE": 0.0}, "energies": {"barrier_from_above_eV": {"r²SCAN+rVV10": 2.17, "HSE06+rVV10": 1.84, "rev-vdW-DF2": 2.01, "RPBE": 2.08}, "barrier_from_below_eV": {"r²SCAN+rVV10": 2.69, "HSE06+rVV10": 2.38, "rev-vdW-DF2": 2.49, "RPBE": 2.57}, "binding_energy_eV": {"r²SCAN+rVV10": 4.78, "HSE06+rVV10": 4.36, "rev-vdW-DF2": 4.31, "RPBE": 3.87}, "top_over_the_free_atom_eV": {"r²SCAN+rVV10": -2.09, "HSE06+rVV10": -1.98, "rev-vdW-DF2": -1.81, "RPBE": -1.3}, "deepest_minimum_over_the_solid_metal_eV": {"r²SCAN+rVV10": -2.54}, "top_over_the_solid_metal_eV": {"r²SCAN+rVV10": 0.15}, "deepest_minimum_over_an_adatom_on_the_perfect_sheet_eV": {"r²SCAN+rVV10": 0.23, "HSE06+rVV10": 0.0, "rev-vdW-DF2": 0.3, "RPBE": 0.26}, "top_over_an_adatom_on_the_perfect_sheet_eV": {"r²SCAN+rVV10": 2.93, "HSE06+rVV10": 2.38, "rev-vdW-DF2": 2.79, "RPBE": 2.83}}, "agreement": {"barrier_from_above": "The 4 functionals span 0.33 eV (15% of r²SCAN+rVV10's value), and agree on the sign.", "binding_energy": "The 4 functionals span 0.91 eV (19% of r²SCAN+rVV10's value), and agree on the sign.", "top_over_the_free_atom": "The 4 functionals span 0.79 eV (38% of r²SCAN+rVV10's value), and agree on the sign."}, "rates": {"about": "log₁₀ of the passages a second of an atom at the upper landing, by Arrhenius's law with an assumed, and not calculated, attempt frequency of 10¹³ per second. It leaves out getting away on the far side, and the atom's leaving by easier ways.", "at_100_C": {"r²SCAN+rVV10": -16.3, "HSE06+rVV10": -11.9, "rev-vdW-DF2": -14.1, "RPBE": -15.1, "spread_in_decades": 4.5}, "at_400_C": {"r²SCAN+rVV10": -3.2, "HSE06+rVV10": -0.8, "rev-vdW-DF2": -2.0, "RPBE": -2.6, "spread_in_decades": 2.5}}, "landing_from_above": {"height_A": 2.33, "nearest_neighbours_A": {"S": [2.66, 2.67], "Ti": [3.3, 3.31]}, "guest_hirshfeld_moment_muB": 0.06, "guest_bader_charge_e": 1.55, "largest_move_of_a_sheet_atom_A": 0.19, "cell_moment_muB": {"r²SCAN+rVV10": 3.73, "HSE06+rVV10": 4.0, "rev-vdW-DF2": 2.83, "RPBE": 3.17}, "about_the_moments": "On so coarse a k-mesh a hybrid can give a sheet with little or no gap a false moment.", "work_function_of_the_upper_face_eV": 4.66}, "landing_from_below": {"height_A": -2.96, "nearest_neighbours_A": {"S": [2.58, 2.58, 2.58]}, "guest_hirshfeld_moment_muB": 0.0, "guest_bader_charge_e": 1.52, "largest_move_of_a_sheet_atom_A": 0.15, "cell_moment_muB": {"r²SCAN+rVV10": 3.1, "HSE06+rVV10": 2.0, "rev-vdW-DF2": 2.94, "RPBE": 3.06}, "about_the_moments": "On the finer k-mesh r²SCAN+rVV10 gives the cell 3.87 μB, so these moments, and the splitting of any levels, come partly from the coarser one.", "work_function_of_the_upper_face_eV": 5.59}, "top_of_the_path": {"height_A": -1.48, "nearest_neighbours_A": {"S": [2.52, 2.52, 2.62], "Ti": [3.5, 3.54]}, "guest_hirshfeld_moment_muB": 0.01, "guest_bader_charge_e": 1.5, "sheet_bonds_opened": ["S–Ti from 2.41 to 4.87 Å", "S–Ti from 2.41 to 4.94 Å"], "sheet_bonds_made": ["S–Ti from 3.98 to 2.25 Å"], "largest_move_of_a_sheet_atom_A": 2.03, "cell_moment_muB": {"r²SCAN+rVV10": 4.0, "HSE06+rVV10": 4.0, "rev-vdW-DF2": 1.3, "RPBE": 3.48}, "work_function_of_the_upper_face_eV": 5.45, "energy_of_bending_the_sheet_alone_eV": 4.15}, "path": {"about": "From above to below, in r²SCAN+rVV10, without the finer mesh. Energies count from the landing from above, and the images' include the smearing's entropy.", "steps": [{"minimum_eV": 0.0, "height_A": 2.33, "nearest_neighbours_A": {"S": [2.66, 2.67], "Ti": [3.3, 3.31]}}, {"hop": "climbed", "top_eV": 1.9, "images_height_A": [2.33, 2.29, 2.23, 2.06, 1.91, 1.51, 1.14, 0.67, 0.54], "images_eV": [0.0, 0.05, 0.14, 1.3, 1.62, 1.91, 1.76, 1.55, 1.53], "images_cell_moment_muB": [3.7, 3.6, 3.8, 4.0, 4.0, 4.0, 4.0, 4.0, 4.0]}, {"minimum_eV": 1.53, "height_A": 0.54, "nearest_neighbours_A": {"S": [2.7, 2.7, 2.9, 2.92, 2.92], "Ti": [2.97, 3.29, 3.29]}}, {"hop": "climbed", "top_eV": 2.15, "images_height_A": [0.54, -0.11, -1.48, -2.49, -3.07, -3.17, -3.15, -3.09, -2.96], "images_eV": [1.53, 1.74, 2.15, 1.77, 1.4, 0.52, -0.22, -0.13, -0.54], "images_cell_moment_muB": [4.0, 4.0, 4.0, 4.0, 4.0, 4.0, 3.9, 3.9, 3.1], "its_dips_relaxed": [{"minimum_eV": -0.23, "height_A": -3.15, "nearest_neighbours_A": {"S": [2.62, 2.62, 2.67], "Ti": [3.18]}}]}, {"minimum_eV": -0.54, "height_A": -2.96, "nearest_neighbours_A": {"S": [2.58, 2.58, 2.58]}}], "crosses_this_far_from_the_axis_A": 1.3}, "structures": {"about": "Cartesian positions in Å, from r²SCAN+rVV10, of the guest and of 24 of the sheet's atoms about its way.", "cell": [[13.645, 0.0, 0.0], [-6.822, 11.817, 0.0], [0.0, 0.0, 17.0]], "empty": ["Ti -1.99 1.11 -0.25", "S -1.68 -0.97 -1.39", "S -1.72 2.87 1.35", "S -3.55 2.06 -1.51", "Ti -0.02 -2.27 -0.25", "S 1.62 -2.92 1.35", "S 0.01 -4.10 -1.51", "Ti 2.00 1.15 -0.21", "S 3.35 0.04 1.37", "S 1.65 -0.95 -1.35", "Ti 0.01 3.92 -0.02", "S 1.71 2.89 1.37", "S 0.00 1.90 -1.35", "S -1.72 4.93 -1.38", "Ti 3.41 -1.94 -0.01", "S 3.41 -3.95 -1.38", "Ti 5.22 0.99 0.05", "S 5.14 -0.98 -1.38", "Ti 3.46 4.02 0.05", "S 3.56 2.05 -1.51", "S 1.72 4.94 -1.39", "S -3.34 0.03 1.36", "Ti -3.42 -1.97 0.00", "S -1.64 -2.91 1.36"], "landing_from_above": ["Ca -0.82 -0.45 2.19", "Ti -1.98 1.20 -0.42", "S -1.64 -0.95 -1.37", "S -1.63 2.75 1.35", "S -3.64 2.12 -1.55", "Ti 0.05 -2.32 -0.41", "S 1.58 -2.80 1.35", "S 0.01 -4.21 -1.55", "Ti 1.99 1.15 -0.33", "S 3.28 0.04 1.33", "S 1.69 -0.97 -1.46", "Ti 0.02 3.96 -0.03", "S 1.68 2.81 1.33", "S 0.01 1.95 -1.46", "S -1.73 4.94 -1.35", "Ti 3.44 -1.97 -0.04", "S 3.41 -3.97 -1.35", "Ti 5.22 0.98 0.08", "S 5.15 -0.97 -1.38", "Ti 3.46 4.03 0.09", "S 3.60 2.08 -1.52", "S 1.73 4.95 -1.37", "S -3.29 0.05 1.34", "Ti -3.49 -2.02 -0.06", "S -1.60 -2.86 1.35"], "landing_from_below": ["Ca -0.01 0.00 -3.02", "Ti -2.03 1.17 -0.18", "S -1.71 -0.99 -1.36", "S -1.71 2.90 1.37", "S -3.55 2.05 -1.52", "Ti 0.00 -2.35 -0.17", "S 1.65 -2.91 1.36", "S 0.00 -4.11 -1.52", "Ti 2.03 1.17 -0.17", "S 3.35 0.03 1.36", "S 1.71 -0.99 -1.36", "Ti 0.00 4.05 0.04", "S 1.69 2.90 1.36", "S 0.00 1.98 -1.36", "S -1.70 4.95 -1.40", "Ti 3.51 -2.03 0.06", "S 3.43 -3.95 -1.39", "Ti 5.23 0.98 0.05", "S 5.14 -1.00 -1.39", "Ti 3.47 4.03 0.04", "S 3.56 2.05 -1.52", "S 1.71 4.94 -1.40", "S -3.36 0.03 1.37", "Ti -3.51 -2.02 0.04", "S -1.66 -2.92 1.36"], "top_of_the_path": ["Ca 1.29 0.77 -1.46", "Ti -2.06 1.28 -0.42", "S -1.41 -0.82 -1.40", "S -1.73 2.88 1.24", "S -3.75 2.12 -1.58", "Ti 0.08 -2.41 -0.40", "S 1.63 -2.94 1.27", "S -0.03 -4.29 -1.57", "Ti 3.15 1.81 1.31", "S 3.46 -0.35 1.49", "S 1.84 -1.66 -1.84", "Ti -0.23 4.06 -0.23", "S 1.40 3.13 1.42", "S -0.56 2.44 -1.90", "S -1.93 5.06 -1.43", "Ti 3.41 -2.21 -0.18", "S 3.42 -4.17 -1.41", "Ti 5.37 0.68 0.03", "S 5.14 -1.06 -1.46", "Ti 3.28 4.29 0.00", "S 3.53 2.02 -0.97", "S 1.65 4.97 -1.48", "S -3.28 0.07 1.26", "Ti -3.34 -1.93 -0.07", "S -1.59 -2.87 1.27"]}, "run_times": ["relaxation with r²SCAN+rVV10 in our DFT code (3 atoms): 6 s on 8 vCPUs (AMD EPYC).", "starting structures, relaxed by the learned potential PET-MAD-S 1.6 (47 atoms): 35 s on 4 vCPUs (AMD EPYC).", "r²SCAN+rVV10 relaxations in our DFT code, with searches for lower electronic states, 25 runs (47 to 48 atoms): 149 to 703 s each on 16 vCPUs (AMD EPYC, AMD EPYC 9755, Intel Xeon).", "a search for resting places and paths, by the learned potential PET-MAD-S 1.6 (48 atoms): 731 s on 8 vCPUs (Intel Xeon).", "r²SCAN+rVV10 climbing elastic band in our DFT code, with a search for lower electronic states at its top, 4 runs (48 atoms): 882 to 1,917 s each on 16 vCPUs (AMD EPYC, Intel Xeon).", "single points in our DFT code, with searches for lower electronic states, by r²SCAN+rVV10, rev-vdW-DF2, RPBE, 5 runs (1 to 48 atoms): 66 to 1,305 s each on 16 vCPUs (AMD EPYC 9755, Intel Xeon).", "HSE06+rVV10 single point in our DFT code, started from r²SCAN+rVV10's, with searches for lower electronic states, 4 runs (1 to 48 atoms): 13 to 76 s each on one H100.", "single points in our DFT code, with searches for lower electronic states, by r²SCAN+rVV10 (47 atoms): 392 s on 16 vCPUs (AMD EPYC 9755).", "HSE06+rVV10 single point in our DFT code, started from r²SCAN+rVV10's, with searches for lower electronic states (47 atoms): 37 s on one H200.", "r²SCAN+rVV10 relaxation of the solid metal in our DFT code (1 atoms): 30 s on 8 vCPUs (Intel Xeon)."]}